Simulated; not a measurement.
{"formula": "AgAuSe", "space_group": "P2_1", "property": "orbital make-up of the electronic states", "method": {"name": "r²SCAN+rVV10, with Löwdin's projections of the states", "program": "our DFT code", "known_error": "In our tests on 61 crystals, our DFT code and VASP agreed within 0.05 eV on a centre and 1 point on a share nine times in ten, but another choice of orbitals often changes a share by 10 to 60% of itself, and typically moves a centre by 0.1 eV, or by 0.3 for an early metal's d and 0.7 for a metal's p."}, "notes": ["Our DFT code projects the states on free atoms' orbitals, made orthogonal by Löwdin's method, and our own script averages over energy, so counts and shares are approximate.", "A shell's centre is the mean energy of the middle 80% of its filled states, over all its element's atoms, and its marks are the means around their 10% and 90% points. Its count includes its share of the bonds, so a formally empty shell has one too.", "Energies are from the Fermi level, and states are counted down to −12 eV, or −17 for Se 4p. A shell may have gaps between its marks, so its centre is a mean and needn't be a level. Weight in a distant band can pull a mark far out, and the centre too.", "Densities of states are of both spins, and are converged to about 5%, except beside narrow peaks and in dips. Those at the Fermi level are averaged over about 0.1 eV, so beside a steep edge they take in its tail.", "The rest of the states lies in shells that aren't named, such as most elements' outer s, or in no orbital, as between the atoms. Most metals' empty p shells aren't projected on, so their neighbours' counts and shares take in part of that weight.", "These states are calculated without spin–orbit coupling, which would split Au 5d and Se 4p.", "The remaining notes are on the crystal's structure and ground state.", "r²SCAN+rVV10 puts Cu's and Ag's filled d levels too high, so such a compound's gap is typically 0.6 to 1.1 eV too narrow, and can close."], "structure": {"cell": {"a": 4.4, "b": 5.656, "c": 5.519, "beta": 98.65}, "sites": [["Ag", "2a", 0.0302, 0, 0.4419], ["Au", "2a", 0.0031, 0.8611, 0.9463], ["Se", "2a", 0.3564, 0.653, 0.2759]], "relaxed_in": "r²SCAN+rVV10", "starting_structure": "a calculated one from the Alexandria database"}, "values": {"filled_shells": {"Ag 4d": {"electrons_per_atom": 9.8, "centre_eV": -4.15, "lower_mark_eV": -5.5, "upper_mark_eV": -2.7}, "Au 5d": {"electrons_per_atom": 9.6, "centre_eV": -3.97, "lower_mark_eV": -5.8, "upper_mark_eV": -2.2}, "Se 4p": {"electrons_per_atom": 4.6, "centre_eV": -3.45, "lower_mark_eV": -6.3, "upper_mark_eV": -0.9}}, "states_at_the_fermi_level_per_eV_per_atom": 0.016, "mean_states_per_eV_per_atom_in_ranges_from_the_fermi_level": {"−1.5 to 0 eV": 0.45, "−0.3 to 0 eV": 0.079, "0 to 0.3 eV": 0.007, "0 to 1.5 eV": 0.075}, "shares_at_the_fermi_level_percent": {"Se 4p": 39, "Au 5d": 25, "Ag 4d": 10, "the rest": 26}, "states_at_the_fermi_level_per_eV_per_atom_of_its_element": {"Ag 4d": 0.004, "Au 5d": 0.012, "Se 4p": 0.019}}, "ground_state": {"method": "r²SCAN+rVV10", "program": "our DFT code", "energy_above_hull_meV_per_atom": 59, "magnetic_order": "none"}, "notes_on_the_results": {"notes": ["Within 1.5 eV of the Fermi level the density of states, per eV and atom and averaged over about 0.1 eV, is highest (0.94) at −1.10 eV. Within 1.5 eV of the Fermi level it is lowest (0.006) at +0.10 eV.", "The remaining notes are on the crystal's structure and ground state.", "Another structure of this formula, one from Alexandria in space group C2/m, lies 37 meV per atom below the crystal."]}, "run_times": {"this_property": ["Our DFT code, r²SCAN+rVV10 single point with density of states (6 atoms, 392 k-points, 2,160-point k-mesh for the density of states): 50 s on 16 vCPUs (AMD EPYC)."]}}